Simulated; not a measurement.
{"material": "amorphous Sb₃₃Te₅₄Se₁₃", "family": "selector and phase-change alloys", "design": {"base": "Te", "second": "Se", "second_percent": 13, "third": "Sb", "third_percent": 33, "fourth": null, "fourth_percent": 0}, "nominal_atomic_percent": {"Sb": 33.0, "Se": 13.0, "Te": 54.0}, "method": "One cell of this glass, which learned potentials quenched from the melt and DFT then relaxed. One cell's values scatter about the glass's. The melts were cooled under a load, which was chosen to bring six trial glasses near their measured densities. So fast a quench leaves more disorder than a real glass has, and the composition may really crystallise or unmix. VASP then calculated the cells in r²SCAN+rVV10 at one k-point, without spin. A cell counts as relaxed if no force is over 0.15 eV/Å. A learned potential proposes how the ions follow a strain or a field, and directions in which it slides are pinned. That can leave one cell's modulus a fifth too high. The moduli are Voigt's averages, an upper bound. Neighbours are counted within 0.4 Å of the sum of their covalent radii but not across four-membered rings, and their means are over the atoms. The mean bond length averages each kind of bond's median. The formation energy is from the elements' crystals and molecules, whose runs had their own cutoff and k-meshes, with no correction. The electrons' responses are plain r²SCAN's. The spectrum is of independent electrons on a finer mesh, with the empty bands raised by HSE06's shift. Tauc's line is fitted where α is 100,000 to 400,000 per cm. The index is at 1550 nm, from that spectrum alone. The index leaves out the defects' absorption, below the Tauc gap or under 0.25 eV in r²SCAN. A nearly gapless cell's index can be a fifth from the others'.", "check_against_measurements": {"summary": "Against measurements on chalcogenide films and glasses, this method's mean error, and its root-mean-square error in a change, were: density 3% low and 4% (32 cases, and 1 with no value); Young's modulus 14% low and 20% (32 cases); index 7% high and 11% (18 cases); dielectric constant κ 4% high and 24% (8 cases, and 2 with no value); Tauc gap 22% low and 29% (27 cases). Over amorphous materials of all sorts, they were 1% high and 2% for 50 bond lengths, and 1% high and 13% for 53 coordination numbers. Between like materials the Tauc gap did no better than predicting no change. There were too few cases to judge dielectric constant κ. No formation energy or thermal conductivity was compared.", "properties": {"density": {"bar": "met", "least_change_taken_as_resolved": "10%"}, "Young's modulus": {"bar": "missed, with an error in a change of 20%, against a bar of 13% and 44% for predicting no change", "least_change_taken_as_resolved": "22%"}, "refractive index": {"bar": "missed, with an error in a change of 11%, against a bar of 3.5% and 22% for predicting no change", "least_change_taken_as_resolved": "13%"}, "mean bond length": {"bar": "missed, with an error in a change of 2.7% among films, against a bar of 2% and 22% for predicting no change", "least_change_taken_as_resolved": "4%"}, "mean coordination number": {"bar": "missed, with an error in a change of 13% (15% among films), against a bar of 10% and 69% for predicting no change", "least_change_taken_as_resolved": "17%"}}, "failed": {"Tauc gap, between like materials": "an error in a change of 29%, against a bar of 9% and 24% for predicting no change"}}, "atoms_in_the_cell": {"Sb": 34, "Se": 13, "Te": 55}, "density_g_per_cm3": 5.78, "youngs_modulus_gpa": 19.262, "mean_coordination": 2.706, "mean_bond_length_angstrom": 2.852, "formation_energy_ev_per_atom": -0.019, "refractive_index": 4.714, "tauc_gap_ev": 0.735, "bulk_modulus_gpa": 17.138, "shear_modulus_gpa": 7.337, "hse06_gap_between_levels_at_gamma_ev": 0.269, "failures": ["It gave no response to a field. Its gap in r²SCAN is under 0.25 eV, which is too narrow for a finite field."], "structure_from_the_learned_potential": {"cubic_cell_side_angstrom": 14.97, "positions_angstrom": {"Sb": [[12.328, 5.864, 5.521], [3.16, 8.954, 3.241], [6.664, 4.25, 3.824], [5.258, 5.508, 14.438], [13.365, 1.152, 5.06], [12.371, 11.872, 3.317], [13.012, 5.126, 9.933], [11.103, 1.96, 8.351], [4.686, 2.823, 6.575], [8.965, 11.319, 13.489], [12.033, 13.28, 8.253], [5.849, 10.079, 3.189], [12.271, 4.773, 1.983], [1.02, 6.273, 6.779], [7.879, 11.58, 6.648], [4.872, 1.347, 1.181], [11.081, 9.597, 6.049], [3.37, 4.638, 9.727], [5.406, 9.255, 13.768], [13.046, 1.36, 11.6], [8.832, 7.222, 14.083], [5.292, 13.183, 13.515], [7.71, 1.398, 9.875], [14.883, 7.928, 3.184], [1.678, 3.61, 0.207], [3.401, 9.071, 8.103], [11.861, 12.0, 12.087], [8.343, 13.791, 1.825], [0.533, 13.447, 10.84], [1.805, 7.545, 14.216], [10.507, 1.522, 0.049], [1.439, 14.358, 1.785], [1.506, 0.362, 7.798], [5.018, 13.727, 7.891]], "Se": [[2.283, 3.636, 7.56], [14.874, 14.222, 6.055], [12.976, 11.519, 5.791], [7.134, 1.922, 4.976], [4.132, 4.189, 4.377], [6.564, 3.463, 1.385], [2.063, 12.909, 8.627], [11.077, 0.43, 6.077], [11.183, 3.859, 4.174], [6.835, 11.497, 0.05], [11.414, 3.335, 10.961], [4.15, 7.12, 12.601], [13.841, 0.56, 9.242]], "Te": [[9.636, 6.685, 6.536], [11.254, 6.112, 13.292], [6.47, 11.498, 9.641], [5.944, 0.018, 3.511], [10.123, 11.035, 8.493], [13.093, 14.57, 2.714], [1.844, 7.068, 9.67], [7.709, 14.354, 7.063], [12.021, 8.112, 3.439], [12.747, 9.824, 13.94], [3.016, 5.863, 1.438], [10.732, 13.414, 0.136], [3.555, 0.266, 5.768], [2.216, 1.907, 2.798], [1.631, 11.705, 12.882], [6.464, 7.918, 1.318], [5.877, 8.155, 9.136], [14.906, 11.006, 2.153], [5.778, 5.48, 8.377], [12.984, 8.157, 7.781], [7.38, 13.354, 11.494], [11.8, 8.21, 11.413], [0.233, 9.037, 6.35], [13.243, 3.778, 7.437], [13.738, 13.615, 13.437], [8.805, 7.164, 3.799], [4.893, 1.398, 9.628], [4.093, 13.248, 1.511], [10.629, 14.545, 10.505], [9.791, 4.546, 0.645], [7.936, 8.971, 11.991], [1.921, 11.328, 4.225], [0.153, 5.167, 4.108], [4.718, 11.314, 6.066], [2.997, 0.073, 12.123], [13.174, 2.384, 0.655], [7.97, 2.847, 12.382], [7.158, 0.292, 14.489], [6.82, 8.439, 5.257], [9.192, 11.598, 4.116], [14.147, 7.203, 0.525], [0.089, 5.123, 13.035], [7.245, 5.451, 12.011], [0.283, 9.368, 12.202], [2.91, 9.938, 0.512], [10.22, 9.594, 0.482], [9.601, 1.224, 2.667], [8.627, 3.368, 8.027], [10.436, 6.455, 9.557], [3.931, 3.174, 13.488], [13.616, 11.396, 9.867], [1.14, 0.616, 14.127], [0.464, 3.179, 11.081], [4.034, 10.984, 11.471], [3.586, 7.194, 5.967]]}}, "structure_relaxed_by_dft": {"cubic_cell_side_angstrom": 15.183, "positions_angstrom": {"Sb": [[12.463, 5.776, 5.591], [3.153, 9.15, 3.231], [6.589, 4.45, 3.8], [5.23, 5.593, 14.791], [13.688, 0.964, 5.291], [12.477, 12.057, 3.167], [13.178, 5.118, 10.03], [11.457, 1.681, 8.582], [4.852, 2.871, 6.656], [9.033, 11.401, 13.586], [12.085, 13.14, 8.124], [5.646, 10.567, 3.667], [12.343, 4.759, 1.932], [1.155, 6.181, 6.898], [7.941, 11.956, 6.617], [4.721, 1.386, 1.398], [11.189, 9.602, 5.915], [3.928, 4.898, 9.836], [5.456, 9.396, 13.586], [14.182, 1.798, 11.968], [8.966, 7.315, 14.337], [5.433, 13.317, 13.956], [8.039, 1.483, 10.373], [15.017, 7.776, 3.161], [1.561, 3.834, 0.149], [3.514, 9.238, 7.9], [12.046, 12.273, 12.206], [8.325, 14.228, 1.78], [0.446, 13.54, 11.202], [1.815, 7.771, 14.497], [10.72, 1.355, 15.011], [1.561, 14.088, 2.166], [1.359, 0.412, 8.085], [5.261, 14.233, 8.329]], "Se": [[2.637, 3.656, 7.911], [15.053, 14.226, 6.433], [13.114, 11.448, 5.611], [7.41, 2.208, 4.905], [4.073, 4.01, 4.432], [6.472, 3.593, 1.38], [2.204, 13.346, 9.077], [11.308, 0.398, 6.193], [11.39, 3.813, 4.208], [7.011, 11.607, 0.074], [11.998, 3.119, 11.318], [4.105, 7.226, 12.808], [14.196, 0.351, 9.776]], "Te": [[9.791, 6.592, 6.892], [11.259, 6.319, 13.059], [6.77, 11.61, 9.977], [6.125, 0.213, 3.64], [10.116, 11.049, 8.382], [13.472, 14.721, 2.867], [2.135, 7.114, 9.619], [7.851, 14.707, 7.269], [12.144, 7.963, 3.451], [12.959, 9.923, 13.812], [2.904, 6.03, 1.533], [10.81, 13.674, 0.092], [3.696, 0.246, 6.158], [2.106, 1.453, 3.206], [1.714, 11.628, 13.021], [6.347, 8.139, 1.451], [5.982, 8.362, 9.075], [14.914, 10.958, 2.024], [6.141, 5.749, 8.189], [13.06, 8.297, 7.737], [7.445, 13.576, 11.814], [11.79, 8.404, 11.338], [0.212, 8.898, 6.402], [13.553, 3.775, 7.57], [13.804, 14.005, 13.563], [8.48, 7.63, 3.201], [5.197, 1.465, 9.98], [4.388, 13.457, 1.805], [10.622, 14.497, 10.227], [9.723, 4.92, 0.841], [8.012, 9.123, 12.045], [1.641, 11.485, 4.111], [15.176, 5.117, 4.167], [4.45, 11.648, 6.093], [2.558, 0.001, 12.442], [13.271, 2.394, 0.476], [8.386, 3.187, 12.664], [6.995, 0.435, 14.697], [7.039, 8.712, 5.337], [9.342, 12.089, 4.201], [14.25, 7.195, 0.421], [0.049, 5.354, 13.309], [7.053, 5.535, 12.304], [0.346, 9.373, 12.258], [3.14, 10.14, 0.48], [10.47, 9.704, 0.318], [9.678, 1.443, 2.418], [9.01, 3.166, 8.339], [10.364, 6.328, 9.648], [3.81, 3.328, 13.713], [13.671, 11.449, 9.978], [1.344, 0.594, 14.855], [0.764, 3.841, 10.924], [4.22, 11.168, 11.469], [3.607, 7.266, 5.867]]}}, "run_times": ["melt and quench on a learned NEP in LAMMPS, and an anneal on PET-MAD-S 1.6, 6 runs (98 to 102 atoms): 1,110 to 2,302 s each on 4 vCPUs (AMD EPYC).", "r²SCAN+rVV10 relaxation in VASP, 5 runs (98 to 102 atoms): 1,089 to 2,637 s each on 16 vCPUs (AMD EPYC).", "a step, with no result, 3 runs: 88 to 138 s each on 16 vCPUs (AMD EPYC).", "r²SCAN+rVV10 elastic constants in VASP, 5 runs (98 to 102 atoms): 1,737 to 2,365 s each on 16 vCPUs (AMD EPYC).", "HSE06 levels in VASP, 3 runs (98 to 102 atoms): 173 to 290 s each on 16 vCPUs (AMD EPYC, Intel Xeon).", "r²SCAN optical spectrum in VASP, 3 runs (98 to 102 atoms): 706 to 1,020 s each on 16 vCPUs (AMD EPYC)."]}